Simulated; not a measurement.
{"formula": "Pd2PtZn5", "space_group": "I4/mmm", "property": "optical response and colour of a metal", "method": {"name": "r²SCAN", "program": "dft", "known_error": "In our tests on 21 metals, its reflectance near 633 nm missed the measured one by 4 percentage points in the median, but by 19 to 28 in copper, TiN and AuAl₂, and in an earlier test by 38 in VN."}, "notes": ["The spectrum is that of independent particles, without local fields or spin–orbit coupling. The free electrons' damping isn't calculated, but taken as 0.1 eV. The transitions between bands are smeared by 0.1 eV, and their lifetimes, which would smooth peaks and dips, are left out.", "A reflectance is a flat surface's at normal incidence, and the colour is that of its mirror reflection in daylight. They and ε are means over polarisations. The film is free-standing and has that mean ε, and the sunlight is AM1.5G. The sphere is far smaller than the wavelength, and a value for a range is a mean over photon energy.", "The lowest plasmon is taken as the first energy at which ε₁ rises through zero with an ε₂ under 2, or under 5 if that zero is sharp. The strongest peak of energy loss can lie far higher. Over 8 eV ε₁ often grazes zero, so the plasmon can be many eV wide, and another zero could have counted. Its energy hasn't been tested against measurement."], "structure": {"cell": {"a": 3.957, "c": 14.351}, "sites": [["Pd", "4e", 0, 0, 0.2486], ["Pt", "2a", 0, 0, 0], ["Zn", "2b", 0, 0, 0.5], ["Zn", "8g", 0, 0.5, 0.1282]], "relaxed_in": "r²SCAN", "starting_structure": "a calculated one from the Alexandria database"}, "values": {"unscreened_plasma_energy_of_free_electrons_eV": 6.18, "least_unscreened_plasma_energy_over_polarisations_eV": 5.87, "polarisation_of_plasmon_and_onset": "none, as they are those of the mean ε", "lowest_plasmon_eV": 13.88, "interband_onset_eV": null, "reflectance_percent": {"450 nm": 47, "550 nm": 68, "633 nm": 77, "650 nm": 79}, "permittivity_at_633_nm": {"ε1": -15, "ε2": 8.5}, "interband_ε2": {"0.5 eV": 104, "0.75 eV": 65, "1 eV": 60, "1.25 eV": 29, "1.5 eV": 16, "2 eV": 7.8, "3 eV": 7.3, "5 eV": 6.6}, "plasmonic_quality_−ε1/ε2_at_633_nm": 1.7, "colour_CIELAB": {"L*": 86, "a*": -1, "b*": 19, "C*": 19}, "sunlight_absorbed_by_an_opaque_piece_percent": 25, "daylight_through_a_10_nm_film_percent": 41, "width_of_hyperbolic_range_eV": 0.0, "absorption_of_a_small_sphere_in_water_um2_per_um3": {"400 to 700 nm": 28, "700 to 1350 nm": 2.3}, "mean_interband_ε2_from_800_to_2500_nm": 53}, "ground_state": {"method": "r²SCAN", "program": "dft", "energy_above_hull_meV_per_atom": 42, "magnetic_order": "none"}, "notes_on_the_results": {"notes": ["The free electrons' plasma energy is 6.18 eV (6.3 across c and 5.9 along c). The mean ε₁ first rises through zero at 3.30 eV, but with an ε₂ of 8.2 that is too damped to count as a plasmon. The lowest zero that is sharp, or has little loss, is the plasmon at 13.88 eV.", "Up to 8 eV, the mean ε₂ of the transitions between bands has a local peak of 9.0 at 3.7 eV. It is already over 1 at 0.3 eV, the lowest energy that is looked at, so no onset is given. A clear window, in which it stays under 1 just above the plasmon, is looked for only where the plasmon lies under 5 eV.", "At 633 nm, by axis, ε is −11 + 8.5i across c and −22 + 8.4i along c. Depending on the polarisation, it reflects 72% across c and 87% along c, a contrast of 14 points by the unrounded values.", "Between 0.5 and 5 eV, a small sphere of it in water absorbs with its most prominent peak at 2.74 eV, where its cross-section for each volume is 46 μm² per μm³ and ε is −4.1 + 5.6i for the polarisation that absorbs most. By 5 eV that cross-section has risen further, to 78. The sphere's plasmon needs ε₁ near −3.5 and a small ε₂.", "From 3.12 eV to 4.22 eV, ε₁ is negative for one polarisation and positive for another. But to count as hyperbolic it has to be larger in size than ε₂ in both, and no such range is 0.05 eV wide. Within that stretch it comes nearest at 3.49 eV, where ε is 1.1 + 8.3i across c and −1.4 + 10i along c."]}, "run_times": {"this_property": ["r²SCAN single point with independent-particle optics (8 atoms, 512 k-points, 110 bands, k·p interpolation between the k-points): 79 s on 4 vCPUs (AMD EPYC)."]}}